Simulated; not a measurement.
{"formula": "C10H14Cl4N4Zn", "space_group": "C2/c", "property": "Bader charges", "method": {"name": "r²SCAN+rVV10, with Bader's analysis of the density", "program": "our DFT code", "known_error": "In our tests on over 100 crystals, our DFT code's and VASP's mean charges of an element differed by 0.01 e in the median, and by about 0.3 e at most, in perchlorates, where our DFT code's match a calculation with all the electrons."}, "notes": ["Sites are numbered by element in the order of the structure's list, and are given only where an element's atoms differ by 0.05 e or more.", "A Bader charge is not an oxidation state: in a salt it's usually smaller, and in an alloy it also counts how the atoms share the space.", "Our own script averages the atoms' charges, and gives any maximum of the density on a bond between two like atoms of a non-metal or metalloid to those atoms.", "The remaining notes are on the crystal's structure and ground state.", "In a crystal of molecules, the gap in r²SCAN+rVV10 was typically 35 to 45% narrower than by G₀W₀ in our tests."], "structure": {"cell": {"a": 7.987, "b": 14.223, "c": 13.291, "beta": 95.98}, "sites": [["Zn", "4e", 0, 0.0411, 0.25], ["C", "8f", 0.0093, 0.2735, 0.475], ["C", "8f", 0.0125, 0.3299, 0.3915], ["C", "8f", 0.0785, 0.4147, 0.1171], ["C", "8f", 0.0854, 0.3012, 0.9463], ["C", "8f", 0.1672, 0.4404, 0.0393], ["N", "8f", 0.0997, 0.2495, 0.8644], ["N", "8f", 0.1682, 0.3847, 0.9567], ["H", "8f", 0.038, 0.187, 0.8569], ["H", "8f", 0.0781, 0.2079, 0.4822], ["H", "8f", 0.087, 0.3076, 0.3322], ["H", "8f", 0.0804, 0.4601, 0.1824], ["H", "8f", 0.1617, 0.2745, 0.807], ["H", "8f", 0.2342, 0.4084, 0.8999], ["H", "8f", 0.2399, 0.5044, 0.0377], ["Cl", "8f", 0.1021, 0.0511, 0.6312], ["Cl", "8f", 0.223, 0.1325, 0.3053]], "relaxed_in": "r²SCAN+rVV10", "starting_structure": "a measured one from the Crystallography Open Database"}, "values": {"mean_charges_e": {"Zn": 1.16, "C": 0.31, "N": -1.33, "H": 0.27, "Cl": -0.7}, "charges_of_unlike_sites_e": {"C1": 0.01, "C2": -0.02, "C3": 0.04, "C4": 1.11, "C5": 0.43, "H1": 0.49, "H2": 0.11, "H3": 0.1, "H4": 0.09, "H5": 0.48, "H6": 0.49, "H7": 0.15}, "mean_basin_volumes_Å3": {"Zn": 12.4, "C": 10.1, "N": 14.8, "H": 4.8, "Cl": 33.5}}, "ground_state": {"method": "r²SCAN+rVV10", "program": "our DFT code", "energy_above_hull_meV_per_atom": 166, "magnetic_order": "none"}, "notes_on_the_results": {"notes": ["The remaining notes are on the crystal's structure and ground state.", "Its volume ends 9% smaller than in the measured structure from which it began. The calculation leaves out thermal and zero-point expansion."]}, "run_times": {"this_property": ["Our DFT code, r²SCAN+rVV10 single point with Bader charges (66 atoms, 60 k-points): 32 s on 16 vCPUs (AMD EPYC)."]}}